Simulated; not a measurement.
{"capacitor": "A film of tetragonal (P4mm) PbZr₀.₅Ti₀.₅O₃ (001), 16 cation planes thick, ending in (Zr,Ti)O₂ below and PbO above, at the polar bulk's lattice, between Pt(001) electrodes", "model": "It's a periodic stack at 0 K, which starts as one domain with abrupt, coherent interfaces, though the search may move their outermost anions. One slab of the electrode joins the film's top to the next image's bottom, which shorts the capacitor. The cell's area is 31.8 Å², each plane has 2 of the film's cations, and the electrodes are strained onto it. The alloy is one ordered arrangement, with the same composition in every layer, so its gap can differ from a random alloy's. All but three planes at each face of the film move sideways as one, so in its middle the octahedra can't tilt, nor the film polarise in its plane. Each electrode is centred on the fourfold axis of a simple perovskite's cell, and the stack is held to whatever symmetry it has.", "method": "Plane-wave PAW DFT in VASP 6.6.1 at 520 eV, with 6 irreducible k-points, Gaussian smearing of 0.15 eV and no spin. For each face the learned potential PET-MAD proposed structures, from the registries that keep a simple perovskite's fourfold axis, at one orientation of the electrode. Where it found several low ones, they were ranked by three DFT steps each, in a film of 9 cation planes whose middle was held as in the bulk. The whole stack's atoms and its third cell vector were then relaxed in r²SCAN+rVV10, with PET-MAD proposing the steps. Every other method is a single point on that structure. A barrier is the distance from the Fermi level to the film's band edge, extrapolated to its outermost cations along the straight line of the electrostatic potential at its middle's atoms, whose slope is the field. In a polar (001) fluorite that line is fitted with a tail from each face, which falls to 31% a plane, so its field is the one that the middle would have without the faces' distortions. r²SCAN+rVV10's edges are those of a crystal that repeats the film's middle, on a Γ-centred mesh and without spin–orbit coupling. Each other method's edges are those, moved by its difference from r²SCAN+rVV10 in the bulk. r²SCAN+rVV10, PBEsol, LDA and RPBE, whose gaps are too small, are each self-consistent in the whole stack, as is TASK, whose gap is wider. The values with HSE06's edges keep r²SCAN+rVV10's potential and Fermi level in the stack. HSE06's shift of the bulk's edges is calculated with the PAW file Pb_d, and everything else with Pb_d_GW. The polarisation is the Berry phase of the crystal that repeats the middle, and the displacement field adds the electrons' response to the film's field, by PBEsol's optical permittivity. A layer's offset is null where it lacks a fifth or more of the bulk's anions. A contact is a pair within 1.2 times the sum of its covalent radii, and isn't a bond where anions lie between two metals.", "known_errors": "These ideal interfaces miss our marks against measured ones, which are rough, oxidised and full of defects. Our 52 barriers with HSE06's edges are a mean of 0.6 eV (28%) off, counting three that we couldn't calculate as wholly wrong, and their changes between electrodes 0.47 eV (94%), with 71% of signs right. In GaN the Fermi level always came out too near the valence band, by up to 1.2 eV. In our own tests, HSE06 in the whole stack differed from its edges alone by a mean of 0.15 eV, and by up to 0.7 (25%). An electrode twice as thick moved two stacks' barriers by up to 0.07 eV (3%), and Quantum ESPRESSO matched VASP's PBEsol barriers to a mean of 0.01 eV (under 1%). The barriers' changes on switching also miss our mark. Eight are a mean of 0.7 eV (130%) from measured ones, which is worse than guessing no change. SrRuO₃'s screening length on BaTiO₃ is 2.1 and 3.4 times two measured ones. An electrode twice as thick moved two stacks' changes by 0.05 eV (14 and 10%). The four built-in voltages that we checked against measurements were a mean of 1.3 V (about 190%) off, and two had the wrong sign. These energies have no measured values to be checked against. Faces of nearly the same energy can have very different barriers, and the search can miss a lower one. Between HfO₂, Hf₀.₅Zr₀.₅O₂ and ZrO₂ on one electrode, beyond the usual shift between those films, 30% of the barriers differed by over 0.25 eV (14% of their mean), and the worst by 2.5 eV, which can reverse the change on switching. So such a difference may come from the face that was found, and not from the film or electrode.", "numerical_checks": {"polarised_upwards": "The relaxation took 8 DFT points, and left a largest force of 0.014 eV/Å. A single point with spin ended with no moment over 0.05 µB. A finer k-mesh moves PBEsol's barriers by up to 0.062 eV (2.6% of its gap), and the voltage across the film from -0.202 to -0.244 V (by 21%).", "polarised_downwards": "The relaxation took 7 DFT points, and left a largest force of 0.021 eV/Å. A single point with spin, repeated with a tighter tolerance as it hadn't settled, ended with no moment over 0.05 µB. A finer k-mesh moves PBEsol's barriers by up to 0.021 eV (0.9% of its gap), and the voltage across the film from 1.020 to 0.999 V (by 2%)."}, "the_film's_bulk": {"lattice": "stress-free", "atoms_in_its_cell": 10, "that_cell's_r²SCAN+rVV10_edges_A": [5.64, 5.64, 4.257], "angles_deg": [90.0, 90.0, 90.0], "gaps_eV": {"r²SCAN+rVV10": 2.8, "PBEsol": 2.39, "LDA": 2.34, "RPBE": 2.49, "TASK": 3.41, "HSE06": 3.51}, "the_polar_phase's_r²SCAN+rVV10_polarisation_across_the_film_uC_per_cm2": 84.5, "its_PBEsol_optical_permittivity": 6.25}, "the_electrodes": {"crystal": "fcc Pt", "face": "Pt(001)", "r²SCAN+rVV10_bulk_a_b_c_A": [3.935, 3.935, 3.935], "principal_strains_to_fit_the_film_percent": [1.3, 1.3], "atomic_planes": 5, "atoms_in_its_first_plane": {"Pt": 4}}, "on_switching": {"about": "Each electrode starts from one registry in both polarities, but this stack has no rotation axis to hold it, so its faces can slide and distort as they relax. The effective screening length is ε₀ times the barrier's change over the displacement field's, and is negative where that bonding outweighs the imperfect screening.", "the_bottom_electrode": {"electron_barrier_with_the_polarisation_pointing_away_less_towards_it_eV": {"r²SCAN+rVV10": 0.53, "PBEsol": 0.5, "LDA": 0.51, "RPBE": 0.52, "TASK": 0.63, "the_methods_agree_in_sign": "yes", "PBEsol_on_a_finer_k-mesh": 0.56}, "r²SCAN+rVV10_effective_screening_length_A": 0.03}, "the_top_electrode": {"electron_barrier_with_the_polarisation_pointing_away_less_towards_it_eV": {"r²SCAN+rVV10": 0.78, "PBEsol": 0.72, "LDA": 0.74, "RPBE": 0.76, "TASK": 0.93, "the_methods_agree_in_sign": "yes", "PBEsol_on_a_finer_k-mesh": 0.68}, "r²SCAN+rVV10_effective_screening_length_A": 0.044}, "built-in_voltage_as_the_top's_electron_barrier_less_the_bottom's_interpolated_to_no_displacement_field_V": {"r²SCAN+rVV10": 0.45, "PBEsol": 0.44, "LDA": 0.43, "RPBE": 0.43, "TASK": 0.5, "the_methods_agree_in_sign": "yes"}, "mean_of_the_two_electron_barriers_upwards_less_downwards_eV": {"r²SCAN+rVV10": -0.13, "PBEsol": -0.11, "LDA": -0.11, "RPBE": -0.12, "TASK": -0.15, "the_methods_agree_in_sign": "yes"}, "energy_polarised_upwards_less_downwards_J_per_m2": {"r²SCAN+rVV10": -0.71, "PBEsol": -0.65, "LDA": -0.49, "RPBE": -1.17, "the_methods_agree_in_sign": "yes", "PBEsol_on_a_finer_k-mesh": -0.68}, "r²SCAN+rVV10_voltage_on_the_top_electrode_that_would_make_both_equally_stable_to_first_order_V": 0.45}, "polarised_upwards": {"outcome": "It stays polar, with 99% of the bulk's polarisation across its middle.", "between_the_outermost_cation_planes_A": 32.12, "barriers_at_the_bottom_and_top_eV": {"HSE06's edges on r²SCAN+rVV10's line-up": {"for_electrons": [1.77, 1.54], "for_holes": [1.74, 1.98]}, "r²SCAN+rVV10": {"for_electrons": [1.47, 1.23], "for_holes": [1.34, 1.57]}, "PBEsol": {"for_electrons": [1.21, 1.01], "for_holes": [1.18, 1.39]}, "LDA": {"for_electrons": [1.17, 0.94], "for_holes": [1.17, 1.4]}, "RPBE": {"for_electrons": [1.26, 1.03], "for_holes": [1.23, 1.46]}, "TASK": {"for_electrons": [1.78, 1.46], "for_holes": [1.63, 1.95]}, "PBEsol_on_a_finer_k-mesh": {"for_electrons": [1.27, 1.03], "for_holes": [1.12, 1.37]}}, "upward_field_in_the_film_MV_per_cm": {"r²SCAN+rVV10": -0.7, "PBEsol": -0.6, "LDA": -0.7, "RPBE": -0.7, "TASK": -1.0}, "r²SCAN+rVV10_in_the_middle": {"upward_polarisation_of_its_structure_at_no_field_uC_per_cm2": 83.3, "upward_displacement_field_uC_per_cm2": 82.9, "strain_across_the_film_percent": 0.0}, "r²SCAN+rVV10_cation_planes_from_the_bottom": {"height_A": [0.0, 2.3, 4.22, 6.56, 8.47, 10.82, 12.73, 15.07, 16.99, 19.33, 21.24, 23.58, 25.5, 27.83, 29.73, 32.12], "cations'_offset_above_their_layer's_anions_A": [0.3, 0.44, 0.35, 0.47, 0.35, 0.47, 0.35, 0.47, 0.35, 0.47, 0.35, 0.47, 0.35, 0.46, 0.36, 0.53], "that_offset_in_the_bulk_A": [0.36, 0.48, 0.36, 0.48, 0.36, 0.48, 0.36, 0.48, 0.36, 0.48, 0.36, 0.48, 0.36, 0.48, 0.36, 0.48], "states_at_the_Fermi_level_per_eV_and_cation": [0.031, 0.0027, 0.0007, 4.3e-05, 1.4e-05, 1.3e-06, 6.8e-07, 1.1e-07, 6.1e-07, 8.7e-07, 1.1e-05, 2.9e-05, 0.00029, 0.0018, 0.01, 0.077], "cations'_mean_Bader_charge_e": [2.39, 1.41, 2.46, 1.4, 2.46, 1.4, 2.46, 1.4, 2.46, 1.4, 2.46, 1.4, 2.46, 1.4, 2.46, 1.12]}, "r²SCAN+rVV10_interfaces": {"bottom": {"outermost_cations_to_the_electrode's_first_plane_A": 2.37, "that_plane's_buckling_A": 0.01, "outermost_non-metals'_heights_beyond_those_cations_A": {"O": [0.3, 0.3, 0.3, 0.3]}, "contacts_from_the_film_to_the_electrode": [{"pair": "O–Pt", "per_nm2": 12.6, "shortest_and_mean_A": [2.07, 2.08]}, {"pair": "Zr–Pt", "per_nm2": 12.6, "shortest_and_mean_A": [3.04, 3.06]}, {"pair": "Ti–Pt", "per_nm2": 12.6, "shortest_and_mean_A": [3.14, 3.15]}], "Bader_charge_of_the_electrode's_nearer_half_e_per_nm2": 1.33, "outermost_non-metals'_mean_Bader_charges_e": {"O": -1.13}, "search": "Of 8 structures relaxed on PET-MAD, no other was distinct and low enough to try in DFT."}, "top": {"outermost_cations_to_the_electrode's_first_plane_A": 2.65, "that_plane's_buckling_A": 0.01, "outermost_non-metals'_heights_beyond_those_cations_A": {"O": [-0.61, -0.46]}, "contacts_from_the_film_to_the_electrode": [{"pair": "Pb–Pt", "per_nm2": 6.3, "shortest_and_mean_A": [2.66, 2.66]}], "Bader_charge_of_the_electrode's_nearer_half_e_per_nm2": -1.92, "outermost_non-metals'_mean_Bader_charges_e": {"O": -1.2}, "search": "PET-MAD relaxed 8 structures, and DFT tried 2. In J/m² over the chosen one, as the mean of both polarities, they had 0.00, 0.34 in r²SCAN+rVV10, roughly, and 0.00, 0.17 on PET-MAD."}}, "r²SCAN+rVV10_structure": {"formula": "Ti8O48Zr8Pb16Pt20", "cell_A": [[5.64, 0.0, 0.0], [0.0, 5.64, 0.0], [-1.41, -1.41, 44.891]], "only_these_atoms_are_printed": "those from 0.7 Å inside the outermost cations' planes to 3.7 Å outside", "atoms_x_y_z_A": "Pt 4.26 4.24 -2.38; Pt 1.42 1.44 -2.38; Pt 1.42 4.24 -2.37; Pt 4.25 1.43 -2.37; O 1.37 4.19 -0.30; O 1.37 1.48 -0.30; O 4.30 1.48 -0.30; O 4.30 4.19 -0.30; Zr 2.83 0.01 -0.07; Ti 0.01 2.83 0.07; O 5.37 2.55 31.51; O 3.17 0.35 31.66; Pb 5.50 0.13 32.12; Pb 2.95 2.68 32.12; Pt 0.03 2.85 34.76; Pt 2.85 0.03 34.76; Pt 2.86 2.84 34.77; Pt 0.02 0.04 34.77"}}, "polarised_downwards": {"outcome": "It stays polar, with 91% of the bulk's polarisation across its middle.", "between_the_outermost_cation_planes_A": 31.44, "barriers_at_the_bottom_and_top_eV": {"HSE06's edges on r²SCAN+rVV10's line-up": {"for_electrons": [1.24, 2.32], "for_holes": [2.28, 1.2]}, "r²SCAN+rVV10": {"for_electrons": [0.94, 2.02], "for_holes": [1.88, 0.8]}, "PBEsol": {"for_electrons": [0.71, 1.73], "for_holes": [1.7, 0.68]}, "LDA": {"for_electrons": [0.66, 1.68], "for_holes": [1.69, 0.67]}, "RPBE": {"for_electrons": [0.75, 1.79], "for_holes": [1.75, 0.71]}, "TASK": {"for_electrons": [1.15, 2.4], "for_holes": [2.27, 1.02]}, "PBEsol_on_a_finer_k-mesh": {"for_electrons": [0.71, 1.71], "for_holes": [1.7, 0.7]}}, "upward_field_in_the_film_MV_per_cm": {"r²SCAN+rVV10": 3.4, "PBEsol": 3.2, "LDA": 3.3, "RPBE": 3.3, "TASK": 4.0}, "r²SCAN+rVV10_in_the_middle": {"upward_polarisation_of_its_structure_at_no_field_uC_per_cm2": -76.9, "upward_displacement_field_uC_per_cm2": -75.0, "strain_across_the_film_percent": -0.6}, "r²SCAN+rVV10_cation_planes_from_the_bottom": {"height_A": [0.0, 1.94, 4.18, 6.1, 8.4, 10.32, 12.63, 14.55, 16.86, 18.78, 21.09, 23.01, 25.32, 27.23, 29.53, 31.44], "cations'_offset_above_their_layer's_anions_A": [-0.42, -0.36, -0.33, -0.42, -0.32, -0.43, -0.32, -0.43, -0.32, -0.43, -0.32, -0.43, -0.32, -0.42, -0.3, -0.48], "that_offset_in_the_bulk_A": [-0.36, -0.48, -0.36, -0.48, -0.36, -0.48, -0.36, -0.48, -0.36, -0.48, -0.36, -0.48, -0.36, -0.48, -0.36, -0.48], "states_at_the_Fermi_level_per_eV_and_cation": [0.1, 0.019, 0.007, 0.0004, 0.0002, 1.6e-05, 1.1e-05, 2.5e-06, 3.4e-06, 2e-05, 4.3e-05, 0.00024, 0.0011, 0.0067, 0.025, 0.17], "cations'_mean_Bader_charge_e": [2.3, 1.41, 2.46, 1.4, 2.46, 1.4, 2.46, 1.4, 2.46, 1.4, 2.46, 1.4, 2.46, 1.4, 2.45, 1.39]}, "r²SCAN+rVV10_interfaces": {"bottom": {"outermost_cations_to_the_electrode's_first_plane_A": 2.14, "that_plane's_buckling_A": 0.17, "outermost_non-metals'_heights_beyond_those_cations_A": {"O": [-0.6, -0.44, -0.44, -0.18]}, "contacts_from_the_film_to_the_electrode": [{"pair": "O–Pt", "per_nm2": 3.1, "shortest_and_mean_A": [2.2, 2.2]}, {"pair": "Ti–Pt", "per_nm2": 12.6, "shortest_and_mean_A": [2.86, 2.91]}, {"pair": "Zr–Pt", "per_nm2": 12.6, "shortest_and_mean_A": [2.93, 2.93]}], "Bader_charge_of_the_electrode's_nearer_half_e_per_nm2": -2.4, "outermost_non-metals'_mean_Bader_charges_e": {"O": -1.22}, "search": "Of 8 structures relaxed on PET-MAD, no other was distinct and low enough to try in DFT."}, "top": {"outermost_cations_to_the_electrode's_first_plane_A": 2.59, "that_plane's_buckling_A": 0.29, "outermost_non-metals'_heights_beyond_those_cations_A": {"O": [0.42, 0.55]}, "contacts_from_the_film_to_the_electrode": [{"pair": "O–Pt", "per_nm2": 6.3, "shortest_and_mean_A": [1.98, 2.0]}, {"pair": "Pb–Pt", "per_nm2": 6.3, "shortest_and_mean_A": [2.73, 2.73]}], "Bader_charge_of_the_electrode's_nearer_half_e_per_nm2": 0.85, "outermost_non-metals'_mean_Bader_charges_e": {"O": -1.08}, "search": "PET-MAD relaxed 8 structures, and DFT tried 2. In J/m² over the chosen one, as the mean of both polarities, they had 0.00, 0.34 in r²SCAN+rVV10, roughly, and 0.00, 0.17 on PET-MAD."}}, "r²SCAN+rVV10_structure": {"formula": "O48Pb16Ti8Zr8Pt20", "cell_A": [[5.64, 0.0, 0.0], [0.0, 5.64, 0.0], [-1.41, -1.41, 43.937]], "only_these_atoms_are_printed": "those from 0.7 Å inside the outermost cations' planes to 3.7 Å outside", "atoms_x_y_z_A": "Pt 1.40 4.22 -2.19; Pt 4.25 4.26 -2.17; Pt 1.44 1.43 -2.17; Pt 4.30 1.48 -2.02; Zr 2.79 5.61 -0.01; Ti 0.08 2.90 0.01; O 4.30 1.48 0.18; O 4.31 4.18 0.44; O 1.36 1.49 0.44; O 1.37 4.19 0.60; Pb 0.04 5.47 31.44; Pb 2.65 2.86 31.44; O 2.69 5.51 31.85; O 0.24 3.06 31.98; Pt 2.84 0.02 33.87; Pt 0.02 2.84 33.94; Pt 2.87 2.84 34.16; Pt 0.02 0.05 34.16"}}, "run_times": ["r²SCAN+rVV10 relaxation of the film's bulk crystal in VASP (10 atoms): 1,257 s on 32 vCPUs (AMD EPYC).", "r²SCAN+rVV10, PBEsol, LDA, RPBE, TASK band edges of the film's bulk crystal in VASP (10 atoms): 85 s on 32 vCPUs (Intel Xeon).", "r²SCAN+rVV10, HSE06 band edges of the film's bulk crystal in VASP (10 atoms): 693 s on 32 vCPUs (Intel Xeon).", "r²SCAN+rVV10 Berry phases and PBEsol optical permittivity of the film's bulk crystal in VASP (10 atoms): 936 s on 32 vCPUs (AMD EPYC).", "r²SCAN+rVV10 relaxation of an electrode's bulk crystal in VASP (4 atoms): 309 s on 16 vCPUs (AMD EPYC).", "search for an interface's structure with the learned potential PET-MAD, 4 runs (54 to 56 atoms): 39 to 57 s each on 8 vCPUs (AMD EPYC, Intel Xeon).", "first relaxation of a capacitor with the learned potential PET-MAD, 4 runs (64 to 100 atoms): 12 to 23 s each on 8 vCPUs (AMD EPYC).", "r²SCAN+rVV10 relaxation of a capacitor in VASP, with steps from PET-MAD, 4 runs (64 to 100 atoms): 799 to 9,394 s each on 32 vCPUs (AMD EPYC, Intel Xeon).", "r²SCAN+rVV10 single point of a capacitor in VASP, with Bader charges by critic2, 2 runs (100 atoms): 1,339 to 1,911 s each on 32 vCPUs (AMD EPYC).", "PBEsol, LDA, RPBE single points of a capacitor in VASP, 2 runs (100 atoms): 1,147 to 1,710 s each on 32 vCPUs (AMD EPYC, Intel Xeon).", "PBEsol single point of a capacitor in VASP, 2 runs (100 atoms): 1,900 to 2,289 s each on 32 vCPUs (AMD EPYC).", "r²SCAN+rVV10 single point of a capacitor with spin in VASP, 2 runs (100 atoms): 4,743 to 5,349 s each on 32 vCPUs (AMD EPYC).", "TASK single point of a capacitor in VASP, 2 runs (100 atoms): 1,204 to 1,487 s each on 32 vCPUs (AMD EPYC, Intel Xeon).", "r²SCAN+rVV10 band edges and Berry phase of a crystal that repeats the film's middle in VASP, 2 runs (10 atoms): 109 to 110 s each on 32 vCPUs (AMD EPYC, Intel Xeon).", "tighter r²SCAN+rVV10 single point of a capacitor with spin in VASP (100 atoms): 6,750 s on 32 vCPUs (AMD EPYC)."]}